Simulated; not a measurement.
{"formula": "Ca4Rh7As6", "space_group": "Im-3m", "property": "relaxed structure and formation energy", "method": {"name": "r²SCAN", "program": "dft", "known_error": "On compounds other than oxides and halides in our tests, it missed measured formation enthalpies by 0.06 eV per atom and volumes by 1.6% on average. Its competing phases and elements may have used any of our builds. Put on one zero, their energies agreed within 0.13 meV per atom in nine of ten, but about one magnetic run in fifty ended in another state."}, "notes": ["A learned potential took the relaxation's first steps, and DFT finished it. No distortion of lower symmetry was looked for, except any that an order of spins or orbitals brings, so the crystal may be unstable against one.", "The hull is built from a list of measured and predicted phases of these elements, in the same method. Most of those were relaxed by a learned potential and then loosely by DFT, which in a few left the potential's cell as it was.", "In our tests the cohesive energies of 22 transition metals missed by 0.4 eV per atom on average, and a compound carries its elements' errors in proportion.", "The states at the Fermi level are averaged over about 0.1 eV.", "A label such as Rh1 counts that element's sites, in the structure's order.", "The formation energy is relative to fcc Ca, fcc Rh and black As (not its usual form).", "Our list of phases has no other structure of this formula, so none was compared."], "structure": {"cell": {"a": 8.342}, "sites": [["Ca", "8c", 0.25, 0.25, 0.25], ["Rh", "2a", 0, 0, 0], ["Rh", "12d", 0.25, 0, 0.5], ["As", "12e", 0.3231, 0, 0]], "relaxed_in": "r²SCAN", "before_relaxation": {"source": "a calculated one from the Alexandria database", "space_group": "Im-3m", "cell": {"a": 8.406}, "sites": [["Ca", "8c", 0.25, 0.25, 0.25], ["Rh", "2a", 0, 0, 0], ["Rh", "12d", 0.25, 0, 0.5], ["As", "12e", 0.3221, 0, 0]]}}, "values": {"formation_energy_eV_per_atom": -0.92, "energy_above_hull_meV_per_atom": 9, "cohesive_energy_eV_per_atom": 4.66, "band_gap_eV": 0.0, "states_at_fermi_level_per_eV_per_atom": 0.38, "unenhanced_sommerfeld_coefficient_mJ_per_K2_per_mol_of_atoms": 0.89, "density_g_per_cm3": 7.61, "volume_Å3_per_atom": 17.08, "magnetic_order": "none", "dimensions_of_bonding": 3, "is_polar": false, "nearest_neighbours_Å": {"Rh–As": 2.55, "Ca–Rh": 2.95}, "neighbours": {"Ca": "6 Rh at 2.95 Å and 6 As at 3.01 Å [CaAs₆ octahedron, angles 79 to 101°]", "Rh1": "6 As at 2.70 Å [RhAs₆ octahedron]", "Rh2": "4 As at 2.55 Å, 4 Rh at 2.95 Å and 4 Ca at 2.95 Å", "As": "5 Rh (4 at 2.55 and 1 at 2.70 Å) and 4 Ca at 3.01 Å"}, "lowest_mixture_of_other_formulas": [{"formula": "Ca5Rh19As12", "space_group": "P-62m", "share_of_atoms": 0.78, "formation_energy_eV_per_atom": -0.804, "structure_is_by_analogy": true}, {"formula": "Ca4As3", "space_group": "Pbam", "share_of_atoms": 0.173, "formation_energy_eV_per_atom": -1.372, "structure_is_from": "the Materials Project"}, {"formula": "Ca3As2", "space_group": "Pnma", "share_of_atoms": 0.046, "formation_energy_eV_per_atom": -1.376, "structure_is_from": "our own calculations"}], "energy_above_that_mixture_meV_per_atom": 9}, "notes_on_the_results": {"notes": ["Through its 6 As, Ca shares faces with 2 Rh, edges with 6 Ca and 6 Rh, and corners with 6 Ca (Ca–As–Ca 157°) and 12 Rh. Through its 6 As, Rh1 shares faces with 8 Ca, and corners with 24 Rh (Rh–As–Rh 125°). Through its 4 As, Rh2 shares edges with 4 Ca and 6 Rh, and corners with 8 Ca and 4 Rh (Rh–As–Rh 125°).", "The relaxed crystal is itself among the listed phases, one built by analogy with a form of Mg₄Rh₇As₆.", "No lower state came from starting with parallel or opposed spins. The first, coarse run had moments, which died in the relaxation."]}, "run_times": {"relaxation_and_ground_state": ["The learned potential PET-MAD, first guess at the structure, which DFT may not use (17 atoms): 14 s on 4 vCPUs (Intel Xeon).", "r²SCAN single point, 8 runs (17 atoms): from 8 s (108 k-points, light settings) to 23 s (5×5×5 k-mesh, spin-polarised, light settings) on 4 vCPUs (AMD EPYC), summing to 1.9 min.", "r²SCAN single point, 2 runs (34 atoms, spin-polarised, light settings): 15 s (54 k-points) and 29 s (108 k-points) on 16 vCPUs (AMD EPYC).", "r²SCAN relaxation, 2 runs (17 atoms, 5×5×5 k-mesh, spin-polarised, 5 steps): 13 to 14 s each on 16 vCPUs (AMD EPYC).", "r²SCAN single point with band energies (17 atoms, 6×6×6 k-mesh, bands at 47 k-points): 9 s on 16 vCPUs (AMD EPYC).", "Together these used 30 vCPU-minutes."]}}